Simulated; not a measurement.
{"formula": "RbTi2Br9", "space_group": "P2/c", "property": "point defect", "of": {"defect": "interstitial Ti"}, "method": {"name": "r²SCAN+rVV10 supercell at one k-point, searched from several starting structures in PBEsol, corrected for its size, and set against HSE06's band edges", "program": "VASP 6.6.1, with our DFT code for the band edges and the permittivity, and pydefect 0.10.1 for the correction"}, "notes": ["Charges from +4 to 0 were calculated, in a supercell of 48 atoms whose images lie 11.6 Å apart. There, at one mean-value k-point, away from Γ, VASP relaxed 17 defect structures with PBEsol, and then, with r²SCAN+rVV10, the best at each charge that the defect held. A relaxation stops, often at its first step in the second functional, once it is predicted to gain under 4 meV more in the first or 8 meV in the second, and that gain is counted. One that runs out of steps may have up to 50 meV left. The size correction (after Kumagai and Oba) uses a static permittivity of 6.6 to 10.7 by axis.", "By these energies the crystal can't form from Br₂ at 1000 K and 1 bar (−1.08 eV for Br), so, of the growths that its competing phases allow, the one that needs the least of that gas is taken, whether or not it is the best. These energies put the crystal 5 meV per atom above its competing phases of other formulas, which is within the functional's error, so it is taken as level with them, which narrows the chemical potentials' range or fixes them. From its element at 0 K, whatever else that would form, it costs 2.96 eV less.", "The remaining notes are on the crystal's structure and ground state.", "The gap of a halide in r²SCAN+rVV10 is typically 25 to 35% too narrow, by our tests."], "caution": "Some of these results are doubtful; see the notes after them.", "values": {"host_band_gap_eV": 2.69, "stable_charges": [3, 2, 1, 0], "further_charges_may_be_stable": true, "transition_levels": [{"charges": "+3/+2", "above_valence_band_eV": 0.93, "below_conduction_band_eV": 1.77}, {"charges": "+2/+1", "above_valence_band_eV": 1.47, "below_conduction_band_eV": 1.22}, {"charges": "+1/0", "above_valence_band_eV": 1.88, "below_conduction_band_eV": 0.82}], "formation_energy_with_fermi_level_at_valence_band_top_eV": {"+4": -3.09, "+3": -3.24, "+2": -2.32, "+1": -0.85, "0": 1.03}, "formation_energy_with_fermi_level_in_mid_gap_eV": 0.38, "growth_for_these_energies": {"chemical_potentials_from_elements_at_0_K_eV": {"Ti": -2.96}, "in_equilibrium_with": ["the phases into which the crystal would decompose, in its place", "solid TiBr₄ (structure by analogy)", "solid TiBr₃ from the Materials Project"]}, "unpaired_electrons": {"+3": 1, "+2": 2, "+1": 3, "0": 4}, "capture_of_a_carrier": {"charge_before": 1, "captures": "hole", "zero_phonon_line_eV": 1.47, "relaxation_energy_eV": 0.18, "mean_phonon_energy_meV": 26, "huang_rhys_factor": 6.7, "classical_barrier_to_nonradiative_capture_eV": 2.36, "emission_peak_if_radiative_eV": 1.29, "emission_width_at_300_K_eV": 0.23}}, "structure": {"cell": {"a": 9.571, "b": 6.518, "c": 12.564, "beta": 113.09}, "sites": [["Rb", "2e", 0, 0.0856, 0.25], ["Ti", "4g", 0.3233, 0.245, 0.6321], ["Br", "2f", 0.5, 0.4571, 0.25], ["Br", "4g", 0.1067, 0.3985, 0.6534], ["Br", "4g", 0.2036, 0.0782, 0.0553], ["Br", "4g", 0.2944, 0.4022, 0.4541], ["Br", "4g", 0.4112, 0.0904, 0.8443]], "relaxed_in": "r²SCAN+rVV10", "starting_structure": "a guess, made by putting other elements into another crystal's structure, and relaxing or resizing it with learned potentials"}, "ground_state": {"method": "r²SCAN+rVV10", "program": "our DFT code", "energy_above_hull_meV_per_atom": 5, "magnetic_order": "none"}, "notes_on_the_results": {"notes": ["Aligned by the mean electrostatic potential, HSE06's valence-band top lies 0.44 eV below r²SCAN+rVV10's, and its conduction-band bottom 0.43 eV above r²SCAN+rVV10's, whose gap is 1.82 eV with the supercell's settings. Unless it is said below, a deep level stays put while those edges move, so its depth changes by that edge's shift.", "At a charge of +3, with one unpaired electron and 88% of the atoms' spin on one Ti, it has 6 Br at 2.55 to 2.65 Å. At a charge of +2, with two unpaired electrons and 89% of the atoms' spin on two Ti, it has 6 Br at 2.52 to 2.69 Å. At a charge of +1, with three unpaired electrons and 79% of the atoms' spin on three Ti, it has 6 Br at 2.51 to 2.70 Å. At a charge of 0, with four unpaired electrons and 78% of the atoms' spin on four Ti, it has 6 Br at 2.55 to 2.68 Å.", "At a charge of +1 the defect can capture a hole from the valence-band top, which frees 1.47 eV. The atoms then move, by 2.6 amu^½ Å in mass-weighted distance, and give 0.18 eV to phonons, so the emission peaks at 1.29 eV. Of that relaxation, 0.03 eV is the correction for the cell's size, mostly for the ions' polarisation beyond it. The motion and its forces are only those within the cell. By the forces that set off that motion, the phonons' mean energy is 26 meV, and so the Huang–Rhys factor is 6.7. That makes the band 0.16 eV wide at half its height in the cold, and 0.23 eV at 300 K. The two states' parabolas cross 2.4 eV up, which is the classical barrier to capture without light. Any error in HSE06's gap passes into these energies. Stiff modes rule the phonons' mean energy, so the Huang–Rhys factor is a lower bound. The hole is taken from its band's edge, though by this method it first traps itself in this crystal, by 0.25 eV, which would lower the zero-phonon line by as much. In our tests in GaN, this method's emission peaks were 0.15 to 0.9 eV too low.", "Where Ti has a partly filled d or f shell, its levels are less sure, since r²SCAN misplaces such a shell. No run was made at a negative charge, since the search stops where PBEsol shows no level of the defect's own for more electrons, so such a state isn't ruled out.", "With the Fermi level less than 1.16 eV above the valence-band top its energy is below zero, so it would form until it had pushed the Fermi level back.", "The size correction reaches 4.0 eV, so the energy at a charge of +4 and +3 is less sure. Each charge's spin was chosen at a k-point that splits degenerate levels, and in PBEsol unless another came close there, so a higher one may be the true one. Only its likeliest places were calculated, so a lower one may have been missed. Only the nearest neighbours are listed, so longer bonds may be left out. HSE06 often makes so wide a gap too narrow, by a few tenths of an eV or, in the widest, by over 2 eV, so levels may lie further from one edge or both than is given, and one just inside the true gap may be missed. The edges' error also passes into the formation energies of charged states, and of those with a shallow or localised carrier."], "on_the_method": {"known_error": "This sort of defect wasn't checked systematically, but donors' levels deeper than 0.1 eV were 0.4 eV from measured ones on average, and anion vacancies' 0.6 eV; formation energies were 0.5 eV off for Schottky and Frenkel pairs, nearly all in halides, and a like calculation of neutral oxygen vacancies was 0.8 eV off."}}, "run_times": {"this_property": ["Our DFT code, r²SCAN single point (24 atoms, 12 k-points): 10 s on 4 vCPUs (Intel Xeon).", "Our DFT code, r²SCAN single point (24 atoms, 60 k-points): 14 s on 16 vCPUs (Intel Xeon).", "Our DFT code, r²SCAN single point with band energies, 4 runs (24 atoms): from 10 s (45 k-points, bands at 4 k-points) to 16 s (12 k-points, bands at 55 k-points) on 16 vCPUs, summing to 54 s.", "Our DFT code, HSE06 single point with band energies (24 atoms, 12 k-points, bands at 3 k-points): 2.4 min on 32 vCPUs (Intel Xeon).", "Our DFT code, r²SCAN DFPT Γ-point phonons, permittivity and Born charges with their ground state (24 atoms, 24 k-points, further k-points of its own for the field's response): 94 s on 16 vCPUs (AMD EPYC).", "pydefect, finite-size charge corrections, 19 runs: 2 to 4 s each on 4 vCPUs, summing to 46 s.", "Its runs, timed or not, include those on the perfect crystal, and any on an element, but not those behind its hull of competing phases."]}}